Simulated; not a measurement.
{"formula": "ScNb(PO4)2(SO4)", "space_group": "Cc", "property": "electric field gradients and quadrupole couplings", "method": {"name": "r²SCAN", "program": "dft", "known_error": "In our tests on 74 crystals, 83 quadrupole couplings of various elements lay typically 10% from the measured ones, and within 25% four times in five, though small ones can be far off."}, "notes": ["The gradients are for atoms at rest. Vzz is the tensor's principal value of largest size. A coupling is the size of eQVzz/h, for the isotope's tabulated quadrupole moment Q (Stone, IAEA, INDC(NDS)-0833, 2021). A site's number counts its element's sites in the structure's order.", "The remaining notes are on the crystal's structure and ground state.", "In a wide-gap oxide of Ti, V, Nb, Ta, Mo or W, the gap in r²SCAN is typically 0 to 15% below the measured edge of absorption, by our tests."], "structure": {"cell": {"a": 15.197, "b": 8.767, "c": 9.081, "beta": 124.87}, "sites": [["Sc", "4a", -0.0062, 0.2487, -0.0106], ["Nb", "4a", 0.2137, 0.2601, 0.6395], ["P", "4a", 0.1073, 0.469, 0.8155], ["P", "4a", 0.4616, 0.3885, 0.8085], ["S", "4a", 0.2469, 0.0957, 0.3241], ["O", "4a", 0.053, 0.3593, 0.8646], ["O", "4a", 0.034, 0.4347, 0.1552], ["O", "4a", 0.0663, 0.1876, 0.4713], ["O", "4a", 0.1502, 0.1646, 0.1742], ["O", "4a", 0.1876, 0.4266, 0.4808], ["O", "4a", 0.1824, 0.3759, 0.7799], ["O", "4a", 0.2559, 0.1194, 0.4941], ["O", "4a", 0.2425, 0.0734, 0.7972], ["O", "4a", 0.3395, 0.1546, 0.3338], ["O", "4a", 0.3653, 0.305, 0.7942], ["O", "4a", 0.459, 0.4455, 0.3451], ["O", "4a", 0.4521, 0.3606, 0.6375]], "relaxed_in": "r²SCAN", "starting_structure": "a calculated one from the Materials Project"}, "values": {"sites": {"Sc": {"Vzz_1e21_V_per_m2": 4.35, "asymmetry": 0.19, "isotope": "45Sc", "quadrupole_coupling_size_MHz": 23.1, "highest_NQR_line_MHz": 4.94}, "Nb": {"Vzz_1e21_V_per_m2": -8.07, "asymmetry": 0.5, "Vzz_axis": "towards a neighbouring O", "isotope": "93Nb", "quadrupole_coupling_size_MHz": 62.4, "highest_NQR_line_MHz": 10.2}, "P1": {"Vzz_1e21_V_per_m2": -5.31, "asymmetry": 0.47}, "P2": {"Vzz_1e21_V_per_m2": -4.49, "asymmetry": 0.49}, "S": {"Vzz_1e21_V_per_m2": -2.45, "asymmetry": 0.49, "isotope": "33S", "quadrupole_coupling_size_MHz": 4.11, "highest_NQR_line_MHz": 2.14}, "O1": {"Vzz_1e21_V_per_m2": 8.89, "asymmetry": 0.05, "isotope": "17O", "quadrupole_coupling_size_MHz": 5.51, "highest_NQR_line_MHz": 1.65}, "O2": {"Vzz_1e21_V_per_m2": 8.68, "asymmetry": 0.05, "isotope": "17O", "quadrupole_coupling_size_MHz": 5.37, "highest_NQR_line_MHz": 1.61}, "O3": {"Vzz_1e21_V_per_m2": 9.45, "asymmetry": 0.1, "isotope": "17O", "quadrupole_coupling_size_MHz": 5.85, "highest_NQR_line_MHz": 1.75}, "O4": {"Vzz_1e21_V_per_m2": 13.6, "asymmetry": 0.09, "isotope": "17O", "quadrupole_coupling_size_MHz": 8.43, "highest_NQR_line_MHz": 2.53}, "O5": {"Vzz_1e21_V_per_m2": 9.49, "asymmetry": 0.04, "isotope": "17O", "quadrupole_coupling_size_MHz": 5.87, "highest_NQR_line_MHz": 1.76}, "O6": {"Vzz_1e21_V_per_m2": 9.29, "asymmetry": 0.03, "isotope": "17O", "quadrupole_coupling_size_MHz": 5.75, "highest_NQR_line_MHz": 1.73}, "O7": {"Vzz_1e21_V_per_m2": 14.9, "asymmetry": 0.12, "isotope": "17O", "quadrupole_coupling_size_MHz": 9.21, "highest_NQR_line_MHz": 2.76}, "O8": {"Vzz_1e21_V_per_m2": 14.5, "asymmetry": 0.13, "isotope": "17O", "quadrupole_coupling_size_MHz": 8.98, "highest_NQR_line_MHz": 2.68}, "O9": {"Vzz_1e21_V_per_m2": 13.8, "asymmetry": 0.09, "isotope": "17O", "quadrupole_coupling_size_MHz": 8.56, "highest_NQR_line_MHz": 2.56}, "O10": {"Vzz_1e21_V_per_m2": 9.04, "asymmetry": 0.11, "isotope": "17O", "quadrupole_coupling_size_MHz": 5.6, "highest_NQR_line_MHz": 1.67}, "O11": {"Vzz_1e21_V_per_m2": 8.91, "asymmetry": 0.13, "isotope": "17O", "quadrupole_coupling_size_MHz": 5.52, "highest_NQR_line_MHz": 1.65}, "O12": {"Vzz_1e21_V_per_m2": 8.7, "asymmetry": 0.14, "isotope": "17O", "quadrupole_coupling_size_MHz": 5.39, "highest_NQR_line_MHz": 1.61}}}, "ground_state": {"method": "r²SCAN", "program": "dft", "energy_above_hull_meV_per_atom": 29, "magnetic_order": "none"}, "notes_on_the_results": {"notes": ["By Löwdin's projections, Nb's d orbitals hold 2.90 electrons, and dxy + dx²−y² − (dxz + dyz)/2 − dz² is −0.04, with z along the axis of Vzz. These counts move charge from anions to cations, so they compare only between sites with like neighbours, and to about 0.03 electron. A positive imbalance makes Vzz more positive, but uneven p orbitals, which aren't counted, often outweigh it."]}, "run_times": {"this_property": ["r²SCAN single point with electric field gradients (34 atoms, 72 k-points): 19 s on 16 vCPUs (AMD EPYC).", "r²SCAN single point (34 atoms, 72 k-points): 27 s on 16 vCPUs (AMD EPYC).", "Together these used 12 vCPU-minutes."]}}